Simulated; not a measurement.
{"formula": "ScTi5N4", "space_group": "C2/m", "property": "surface energy and work function", "of": {"face": "(0 0 1)", "terminations": ["Ti, with N at 0.32 Å and Ti at 1.01 Å beneath it as cut", "Ti, with Ti at 1.07 Å and N at 1.39 Å beneath it as cut"]}, "method": {"name": "r²SCAN on a slab", "program": "dft", "known_error": "In our r²SCAN tests, work functions were 0.2 eV too low on average and up to 0.7 (37 faces of 16 crystals), and five elements' mean surface energies within 21% of measurement; compounds' are untested."}, "notes": ["The surface stress is rough: in our test on one face of a metal, it went from 0.8 to 1.9 N/m with the mesh and the thickness.", "The cut breaks 40.7 Ti–Ti (2.98 to 3.30 Å), 10.2 Ti–N (2.11 Å) and 5.1 Sc–Ti (3.08 Å) bonds per nm², for the two new faces together.", "The slab's two sides differ, so its energy and stress are their means, and any pair of numbers is in the order of the terminations.", "The slab is bare and stoichiometric. A learned potential (PET-OMat) chose its cut and starting positions, from which r²SCAN relaxed it, with its middle held. A reconstruction may have been missed, and no other thickness was tried."], "structure": {"cell": {"a": 12.901, "b": 3.045, "c": 6.152, "beta": 105.17}, "sites": [["Sc", "2a", 0, 0, 0], ["Ti", "2c", 0, 0, 0.5], ["Ti", "4i", 0.3268, 0, 0.6802], ["Ti", "4i", 0.3366, 0, 0.1496], ["N", "4i", 0.172, 0, 0.0894], ["N", "4i", 0.4944, 0, 0.7346]], "relaxed_in": "r²SCAN", "starting_structure": "a calculated one from the Alexandria database", "slab": {"atoms": 30, "thickness_A": 17.8, "surface_cell": {"a": 3.04, "b": 6.63, "gamma": 76.7}}}, "values": {"mean_surface_energy_J_per_m2": 2.66, "work_function_eV": [3.98, 3.79], "mean_tensile_surface_stress_averaged_over_directions_N_per_m": 0.1, "outer_atoms_move_out_from_slab_middle_A": [{"Ti": -0.08}, {"Ti": -0.2}]}, "ground_state": {"method": "r²SCAN", "program": "dft", "energy_above_hull_meV_per_atom": 67, "magnetic_order": "none"}, "notes_on_the_results": {"notes": ["Another cut of this face gives 2.54 J/m²."]}, "run_times": {"this_property": ["The learned potential PET-OMat, first guess at the structure, which DFT may not use (10 atoms): 14 s on 4 vCPUs (Intel Xeon).", "The learned potential PET-OMat, screening and relaxations of candidate slabs, 3 runs (at most 112 atoms): from 32 s (1 face) to 6.9 min (17 faces) on 16 vCPUs (AMD EPYC), summing to 8.4 min.", "r²SCAN relaxation in a fixed cell, 3 runs (cell with vacuum, 6 steps): from 69 s (50 atoms, 30 k-points) to 2.6 min (60 atoms, 36 k-points) on 16 vCPUs, summing to 6.0 min.", "r²SCAN relaxation in a fixed cell (30 atoms, 72 k-points, cell with vacuum, 6 steps): 5 s on one H100 GPU.", "r²SCAN single point, 7 runs: from 33 s (20 atoms, 891 k-points) to 3.3 min (60 atoms, 81 k-points, cell with vacuum) on 16 vCPUs, summing to 11 min.", "r²SCAN single point (10 atoms, 1,782 k-points): 73 s on 4 vCPUs (Intel Xeon 6975P-C).", "Together these used 6.8 vCPU-hours and 5 s of an H100.", "These runs were for 4 cuts of its faces together."]}}